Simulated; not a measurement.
{"property": "hyperfine couplings of a paramagnetic defect, as ESR and ENDOR would see them", "host": "bixbyite In₂O₃", "formula": "In2O3", "defect": "Zn on a site of In next to a vacancy of In", "symbol": "Zn_In–v_In", "charge": -1, "spin_S": "1/2", "lies_on": "site 1 of In's 2 kinds (6 O at a mean 2.18 Å in the crystal) and site 2 of In's 2 kinds (6 O at a mean 2.19 Å in the crystal)", "method": "Every coupling is calculated by DFT, and not measured, in the plane-wave PAW program VASP 6.6.1 (a patched build), with the tensors as in Szász, Hornos, Marsman and Gali (Phys. Rev. B 88, 075202). Each is under its method's name: the screened hybrid HSE06; DD-PBE0, an unscreened hybrid with a share of 1/ε∞ = 0.232 of exact exchange (with ε∞ from r²SCAN in our DFT code); the meta-GGA r²SCAN; or the GGA PBEsol. With less exact exchange a trapped carrier tends to spread further. The cell has 160 sites, on r²SCAN's lattice from our DFT code, with the Γ point alone, a cutoff of 400 eV and the PAW files In_d, O and Zn_GW. The starting structure and the spin came from an earlier search over sites, shapes and spins, in r²SCAN and HSE06 in our DFT code. HSE06 relaxed it at that spin, aiming at forces under 0.05 eV/Å. Each method was then made self-consistent at that one structure and spin, from HSE06's orbitals. The contact term includes VASP's perturbative term for the core's polarisation at O, which VASP finds with a GGA's potential in every method. It leaves out the frozen core's polarisation at In and Zn. The calculation is scalar-relativistic, with no spin–orbit coupling, and so has no g shift and no orbital term. It has no vibrations either. Nuclear spins, moments and abundances are from EasySpin's table, after Stone (IAEA INDC(NDS)-0658 and 0650). For Zn the quadrupole moment is from Stone's later table (INDC(NDS)-0833).", "lab_check": "For nuclei other than transition-metal guests' own, the method passed its check against 73 measured couplings of 45 centres: HSE06's median error in a coupling's size was 7%, with 65 within 30%. DD-PBE0's was 7%, r²SCAN's 10% and PBEsol's 19%. HSE06's median error in 16 measured quadrupole couplings' sizes was 8%, and 58 of 71 centres had the point group of their source's model. Signs weren't checked, and many of the measured values were read from abstracts or from others' tables. Another 8 measured centres have no finished calculation.", "known_error": "In tests in HSE06 on a few centres, the largest coupling of the atom with the most spin changed by up to 7% in a cell twice as large (5 centres, in SiC, AlN, Si₃N₄ and HfO₂), by up to 3% with a higher cutoff and finer grids (9 centres), and by under 1% when relaxed further (10). In the first two of those tests, weaker couplings changed by up to 11% and 6%. All of those were at the Γ point. For five more centres in smaller cells of InGaZnO₄, In₂O₃ and ZnO, three of them at a mean-value point, the higher cutoff and finer grids changed none by over 4%. In narrower gaps the spin reaches further, and the errors are larger: for Se⁺ in Si, in PBEsol, 512 sites on a mesh changed the nearest Si's coupling by about 20%, and a weaker one by over a factor of two. Each PAW file was tested on a few small radicals or free ions, against all-electron X2C in PySCF in the same functional, with the coupling's operator by our own code. Each isotope below has VASP's error in a for the worst test with s-like spin, and for the worst with pure p or d spin, whose a comes from polarisation alone, where there was such a test. Those errors are percentages of the all-electron HSE06 value, and a positive one lies on the side away from zero. With p or d spin, much of r²SCAN's and PBEsol's difference from HSE06 in a is this error in the core's treatment, so b and the atoms' spins compare the functionals more fairly. The field gradients weren't tested in that way. Quadrupole couplings of B, Zn, Ga, Ge and In may be somewhat off. Searching 61 defects again, with three times the random moves, found a lower state at 7 of their 183 stable charges (4%).", "definitions": "Couplings are for H = S·A·I, with the state's whole spin S, and include the sign of the isotope's magnetic moment. The isotropic part a is the contact term. The axial part b is half of the dipolar principal value of largest size, so an axial tensor has a + 2b along its axis and a − b across it. At g = 2, 28.0 MHz splits a line by 1 mT. Vzz is the electric field gradient's principal value of largest size, and η is |Vxx − Vyy|/|Vzz|. In the methods other than HSE06, b and Vzz are from the principal values whose axes lie nearest to HSE06's. An atom's spin is the net spin, in electrons, of all the space that is nearer to it than to any other atom, so a vacancy's is shared among its neighbours. The parts by angular momentum are those within its PAW sphere, which misses much of a diffuse orbital and can take in some of a neighbour's. Places are in Å from the defect's middle. They and the axes are in the Cartesian frame of the primitive cell below. A small v is a vacancy.", "structure_in_HSE06": {"in_words": "One Zn lies on a 6-fold site of In, with 5 O at 2.04 to 2.17 Å. A 6-fold site of In is empty, 4.04 Å from the Zn. Of the host's other atoms, these have drawn together: O–O from 2.96 to 1.31 Å. Of the host's other atoms, these have drawn apart: In–O from 2.23 to 3.19 Å and O–In from 2.23 to 3.07 Å.", "atoms_as_element_x_y_z_spin": ["Zn 1.51 -0.03 -1.34 0.00", "O 0.20 0.49 1.00 0.55", "O 0.27 -0.40 1.96 0.42", "O 2.76 -0.96 -2.66 0.00", "O 0.40 1.42 -2.40 0.00", "O 0.02 -1.31 -2.16 0.00", "O 2.66 1.37 -0.22 0.01", "O 2.40 -1.39 0.10 0.00", "O -2.72 1.60 0.02 0.01", "O -2.74 -1.52 2.67 0.00", "O -2.44 -1.45 -0.42 0.00", "O -2.43 1.51 3.11 0.00"]}, "spin_on_all_atoms_by_element": {"HSE06": {"In": 0.0, "O": 1.0, "Zn": 0.0}, "DD-PBE0": {"In": 0.0, "O": 1.0, "Zn": 0.0}, "r²SCAN": {"In": -0.01, "O": 1.0, "Zn": 0.0}, "PBEsol": {"In": 0.0, "O": 1.0, "Zn": 0.0}}, "isotopes": {"⁶⁷Zn": {"I": "5/2", "γ/2π_MHz/T": 2.669, "Q_barn": 0.122, "natural_abundance_percent": 4.1, "tests_on_radicals": {"with s-like spin": {"all_electron_a_in_HSE06_MHz": 577, "VASP's_error_percent": {"HSE06": -2, "r²SCAN": -1, "PBEsol": 0}}, "VASP's_error_in_b_in_HSE06_percent": 3}}, "¹⁷O": {"I": "5/2", "γ/2π_MHz/T": -5.774, "Q_barn": -0.0256, "natural_abundance_percent": 0.038, "tests_on_radicals": {"with s-like spin": {"all_electron_a_in_HSE06_MHz": -275, "VASP's_error_percent": {"HSE06": 3, "r²SCAN": 15, "PBEsol": 6}}, "with pure p spin": {"all_electron_a_in_HSE06_MHz": -58.8, "VASP's_error_percent": {"HSE06": 5, "r²SCAN": 69, "PBEsol": 19}}, "VASP's_error_in_b_in_HSE06_percent": 2}}, "¹¹⁵In": {"I": "9/2", "γ/2π_MHz/T": 9.386, "Q_barn": 0.77, "natural_abundance_percent": 95.71, "tests_on_radicals": {"with s-like spin": {"all_electron_a_in_HSE06_MHz": 3007, "VASP's_error_percent": {"HSE06": -3, "r²SCAN": 0, "PBEsol": 1}}, "with pure p spin": {"all_electron_a_in_HSE06_MHz": -489, "VASP's_error_percent": {"HSE06": -3, "r²SCAN": 2, "PBEsol": -2}}, "VASP's_error_in_b_in_HSE06_percent": 0}}}, "about_the_shells": "No symmetry was imposed on the runs. The approximate point group has those of the crystal's operations that keep the nearby atoms within 0.07 Å (0.2 Å in a flexible network, if its bonds match), and the main spins and their couplings within 15%, in HSE06 or on a mesh if one was run. Spins and tensors are averaged over it, since the supercell and its k-point often have less symmetry than the defect. Where they split like nuclei by more than that, the group found is too low. A shell is the nuclei of one element that lie about as far from the defect's middle and whose principal values match within about 5% of the largest, by symmetry or by chance. Its values are their mean, and its place, neighbours and axis are those of one of them. Only the defect's own atoms, those with the most spin and the most strongly coupled are given, and none that lies nearly as close to the defect's image in the next cell. The values are for one frozen structure, whose spin can be gathered on fewer atoms than ESR finds. A real centre that hops or tunnels between like distortions shows their average, and one on another of the host's sites may differ.", "approximate_point_group": "C1", "shells": [{"nucleus": "⁶⁷Zn", "count": 1, "role": "the defect's own", "place_Å": "1.51 -0.03 -1.34", "from_the_nearest_atom_with_the_most_spin_Å": 2.73, "neighbours": "5 O at 2.04 to 2.17 Å", "spin_on_each_atom": {"HSE06": 0.001, "DD-PBE0": 0.001, "r²SCAN": 0.001, "PBEsol": 0.002}, "spin_in_its_sphere_in_HSE06": {"s": -0.001, "d": 0.001}, "isotropic_a_MHz": {"HSE06": -2.15, "DD-PBE0": -2.15, "r²SCAN": -2.49, "PBEsol": -2.27}, "axial_b_MHz": {"HSE06": 0.3, "DD-PBE0": 0.3, "r²SCAN": 0.37, "PBEsol": 0.45}, "principal_values_in_HSE06_MHz": [-2.51, -2.39, -1.56], "axis_of_b_in_HSE06": "-0.49 0.12 0.86", "quadrupole_coupling_eQVzz/h_MHz": {"HSE06": 13.8, "DD-PBE0": 13.8, "r²SCAN": 13.5, "PBEsol": 13.4}, "η_in_HSE06": 0.14}, {"nucleus": "¹⁷O", "count": 1, "role": "the one with the most spin in HSE06", "place_Å": "0.20 0.49 1.00", "neighbours": "1 O at 1.31 Å and 1 In at 2.47 Å", "spin_on_each_atom": {"HSE06": 0.549, "DD-PBE0": 0.547, "r²SCAN": 0.532, "PBEsol": 0.505}, "spin_in_its_sphere_in_HSE06": {"s": 0.01, "p": 0.456}, "isotropic_a_MHz": {"HSE06": -50.6, "DD-PBE0": -48.2, "r²SCAN": -76.7, "PBEsol": -24.5}, "core's_part_of_a_in_HSE06_MHz": 79.4, "axial_b_MHz": {"HSE06": -94.9, "DD-PBE0": -94.5, "r²SCAN": -92.3, "PBEsol": -84.3}, "principal_values_in_HSE06_MHz": [-240, 46.7, 41.9], "axis_of_b_in_HSE06": "0.98 -0.12 -0.17", "quadrupole_coupling_eQVzz/h_MHz": {"HSE06": 15.5, "DD-PBE0": 15.5, "r²SCAN": 15.2, "PBEsol": 14.1}, "η_in_HSE06": 0.84}, {"nucleus": "¹⁷O", "count": 1, "place_Å": "0.27 -0.40 1.96", "from_the_nearest_atom_with_the_most_spin_Å": 1.31, "neighbours": "1 O at 1.31 Å and 1 In at 2.35 Å", "spin_on_each_atom": {"HSE06": 0.416, "DD-PBE0": 0.416, "r²SCAN": 0.413, "PBEsol": 0.408}, "spin_in_its_sphere_in_HSE06": {"s": 0.008, "p": 0.344}, "isotropic_a_MHz": {"HSE06": -43.4, "DD-PBE0": -41.4, "r²SCAN": -62.8, "PBEsol": -21.8}, "core's_part_of_a_in_HSE06_MHz": 61.0, "axial_b_MHz": {"HSE06": -73.5, "DD-PBE0": -73.5, "r²SCAN": -72.6, "PBEsol": -68.7}, "principal_values_in_HSE06_MHz": [-191, 32.8, 27.4], "axis_of_b_in_HSE06": "0.98 -0.09 -0.17", "quadrupole_coupling_eQVzz/h_MHz": {"HSE06": -13.8, "DD-PBE0": -13.8, "r²SCAN": -13.8, "PBEsol": -13.0}, "η_in_HSE06": 0.79}, {"nucleus": "¹¹⁵In", "count": 1, "place_Å": "1.44 0.10 3.93", "from_the_nearest_atom_with_the_most_spin_Å": 3.21, "neighbours": "6 O at 2.14 to 2.35 Å", "spin_on_each_atom": {"HSE06": -0.002, "DD-PBE0": -0.002, "r²SCAN": -0.002, "PBEsol": -0.002}, "spin_in_its_sphere_in_HSE06": {"s": -0.001, "p": -0.002}, "isotropic_a_MHz": {"HSE06": -36.8, "DD-PBE0": -36.2, "r²SCAN": -48.3, "PBEsol": -48.3}, "axial_b_MHz": {"HSE06": -0.65, "DD-PBE0": -0.63, "r²SCAN": -0.88, "PBEsol": -0.74}, "principal_values_in_HSE06_MHz": [-38.1, -36.8, -35.5], "quadrupole_coupling_eQVzz/h_MHz": {"HSE06": 179, "DD-PBE0": 178, "r²SCAN": 166, "PBEsol": 165}, "η_in_HSE06": 0.45}, {"nucleus": "¹¹⁵In", "count": 1, "place_Å": "1.45 2.62 1.08", "from_the_nearest_atom_with_the_most_spin_Å": 2.47, "neighbours": "6 O at 2.11 to 2.47 Å", "spin_on_each_atom": {"HSE06": -0.002, "DD-PBE0": -0.002, "r²SCAN": -0.002, "PBEsol": -0.001}, "spin_in_its_sphere_in_HSE06": {"s": -0.001, "p": -0.001}, "isotropic_a_MHz": {"HSE06": -34.3, "DD-PBE0": -33.8, "r²SCAN": -39.9, "PBEsol": -38.0}, "axial_b_MHz": {"HSE06": 0.36, "DD-PBE0": 0.37, "r²SCAN": 0.43, "PBEsol": 0.53}, "principal_values_in_HSE06_MHz": [-35.0, -34.4, -33.6], "axis_of_b_in_HSE06": "-0.09 0.90 -0.42", "quadrupole_coupling_eQVzz/h_MHz": {"HSE06": 293, "DD-PBE0": 292, "r²SCAN": 276, "PBEsol": 272}, "η_in_HSE06": 0.3}, {"nucleus": "¹¹⁵In", "count": 1, "place_Å": "1.47 -2.57 1.57", "from_the_nearest_atom_with_the_most_spin_Å": 3.36, "neighbours": "5 O at 2.09 to 2.20 Å", "spin_on_each_atom": {"HSE06": 0.0, "DD-PBE0": 0.0, "r²SCAN": 0.0, "PBEsol": 0.001}, "spin_in_its_sphere_in_HSE06": {"s": -0.001, "d": 0.001}, "isotropic_a_MHz": {"HSE06": -30.6, "DD-PBE0": -30.2, "r²SCAN": -34.7, "PBEsol": -29.0}, "axial_b_MHz": {"HSE06": 1.58, "DD-PBE0": 1.62, "r²SCAN": 1.31, "PBEsol": 1.77}, "principal_values_in_HSE06_MHz": [-32.7, -31.6, -27.4], "axis_of_b_in_HSE06": "-0.56 0.82 0.07", "quadrupole_coupling_eQVzz/h_MHz": {"HSE06": 315, "DD-PBE0": 314, "r²SCAN": 298, "PBEsol": 296}, "η_in_HSE06": 0.27}, {"nucleus": "¹⁷O", "count": 1, "place_Å": "2.71 -1.31 2.89", "from_the_nearest_atom_with_the_most_spin_Å": 3.62, "neighbours": "4 In at 2.16 to 2.26 Å", "spin_on_each_atom": {"HSE06": 0.014, "DD-PBE0": 0.014, "r²SCAN": 0.018, "PBEsol": 0.021}, "spin_in_its_sphere_in_HSE06": {"s": 0.001, "p": 0.012}, "isotropic_a_MHz": {"HSE06": -4.8, "DD-PBE0": -4.79, "r²SCAN": -5.93, "PBEsol": -4.81}, "core's_part_of_a_in_HSE06_MHz": 2.05, "axial_b_MHz": {"HSE06": -2.76, "DD-PBE0": -2.79, "r²SCAN": -3.33, "PBEsol": -3.72}, "principal_values_in_HSE06_MHz": [-10.3, -2.17, -1.92], "axis_of_b_in_HSE06": "0.92 -0.21 0.32", "quadrupole_coupling_eQVzz/h_MHz": {"HSE06": -1.11, "DD-PBE0": -1.11, "r²SCAN": -1.11, "PBEsol": -1.15}, "η_in_HSE06": 0.54}, {"nucleus": "¹⁷O", "count": 1, "place_Å": "2.66 1.37 -0.22", "from_the_nearest_atom_with_the_most_spin_Å": 2.88, "neighbours": "1 Zn at 2.13 Å and 3 In at 2.17 to 2.20 Å", "spin_on_each_atom": {"HSE06": 0.013, "DD-PBE0": 0.013, "r²SCAN": 0.017, "PBEsol": 0.019}, "spin_in_its_sphere_in_HSE06": {"s": 0.001, "p": 0.012}, "isotropic_a_MHz": {"HSE06": -4.02, "DD-PBE0": -4.0, "r²SCAN": -5.1, "PBEsol": -4.08}, "core's_part_of_a_in_HSE06_MHz": 1.9, "axial_b_MHz": {"HSE06": -2.54, "DD-PBE0": -2.56, "r²SCAN": -3.08, "PBEsol": -3.28}, "principal_values_in_HSE06_MHz": [-9.09, -1.57, -1.4], "axis_of_b_in_HSE06": "0.91 0.23 -0.35", "quadrupole_coupling_eQVzz/h_MHz": {"HSE06": 0.82, "DD-PBE0": 0.82, "r²SCAN": 0.8, "PBEsol": 0.8}, "η_in_HSE06": 0.91}], "agreement_between_methods": {"about": "Each is against HSE06. The overlap is 1 − Σ|s − s′|/Σ(|s| + |s′|) over all atoms, and is 1 where their spins are the same. The counts and the mean are over the shells above that have a principal value of 5 MHz or more in HSE06, and the mean is of the changes' sizes, in the principal value whose axis lies nearest to that of HSE06's largest. DD-PBE0 has nearly HSE06's share of exact exchange in this host, so their agreement is little test.", "DD-PBE0": {"overlap_of_the_atoms'_spins": 1.0, "shells_with_the_same_sign_of_a": "7 of 7", "same_strongest_shell": true, "mean_change_in_the_largest_principal_value_percent": 1}, "r²SCAN": {"overlap_of_the_atoms'_spins": 0.98, "shells_with_the_same_sign_of_a": "7 of 7", "same_strongest_shell": true, "mean_change_in_the_largest_principal_value_percent": 17}, "PBEsol": {"overlap_of_the_atoms'_spins": 0.95, "shells_with_the_same_sign_of_a": "7 of 7", "same_strongest_shell": true, "mean_change_in_the_largest_principal_value_percent": 17}}, "host_crystal": {"space_group": "Ia-3", "primitive_cell_Å": ["5.0785 5.0785 5.0785", "5.0785 -5.0785 -5.0785", "-5.0785 5.0785 -5.0785"], "supercell_matrix": [[-1, 1, 0], [-1, -1, -2], [-1, -2, -1]], "nearest_image_Å": 14.4}, "run_times": ["a rough start in PBEsol or PBEsol+U, an HSE06 relaxation, and the couplings in HSE06 and then in the three other methods, in VASP (159 atoms): 6,097 s on 32 vCPUs (Intel Xeon)."]}